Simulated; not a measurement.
{"formula": "Pd5Zn3", "space_group": "Cmmm", "property": "electric field gradients and quadrupole couplings", "method": {"name": "r²SCAN", "program": "our DFT code", "known_error": "In our tests on 74 crystals, 83 quadrupole couplings of various elements lay typically 10% from the measured ones, and within 25% four times in five, though small ones can be far off."}, "notes": ["The gradients are for atoms at rest. Vzz is the tensor's principal value of largest size. A coupling is the size of eQVzz/h, for the isotope's tabulated quadrupole moment Q (Stone, IAEA, INDC(NDS)-0833, 2021). A site's number counts its element's sites in the structure's order."], "caution": "Some of these results are doubtful; see the notes after them.", "structure": {"cell": {"a": 6.804, "b": 8.23, "c": 4.074}, "sites": [["Pd", "2a", 0, 0, 0], ["Pd", "4e", 0.25, 0.25, 0], ["Pd", "4h", 0.2789, 0, 0.5], ["Zn", "2b", 0.5, 0, 0], ["Zn", "4j", 0, 0.2263, 0.5]], "relaxed_in": "r²SCAN", "starting_structure": "a calculated one from the Alexandria database"}, "values": {"sites": {"Pd1": {"Vzz_1e21_V_per_m2": 1.52, "asymmetry": 0.62, "isotope": "105Pd", "quadrupole_coupling_size_MHz": 24.3, "highest_NQR_line_MHz": 6.83}, "Pd2": {"Vzz_1e21_V_per_m2": 4.93, "asymmetry": 0.94, "isotope": "105Pd", "quadrupole_coupling_size_MHz": 78.6, "highest_NQR_line_MHz": 21.0}, "Pd3": {"Vzz_1e21_V_per_m2": -2.83, "asymmetry": 0.3, "isotope": "105Pd", "quadrupole_coupling_size_MHz": 45.1, "highest_NQR_line_MHz": 13.3}, "Zn1": {"Vzz_1e21_V_per_m2": 3.06, "asymmetry": 0.46, "Vzz_axis": "along b", "isotope": "67Zn", "quadrupole_coupling_size_MHz": 9.03, "highest_NQR_line_MHz": 2.61}, "Zn2": {"Vzz_1e21_V_per_m2": 0.25, "asymmetry": 0.39, "Vzz_axis": "along b", "isotope": "67Zn", "quadrupole_coupling_size_MHz": 0.749, "highest_NQR_line_MHz": 0.218}}}, "ground_state": {"method": "r²SCAN", "program": "our DFT code", "energy_above_hull_meV_per_atom": 17, "magnetic_order": "none"}, "notes_on_the_results": {"notes": ["The gradient at Pd1, Pd2 and Pd3 is what is left of large parts that cancel. In our repeats of gradients over 0.3 × 10²¹ V/m² that passed our other checks, our DFT code's and VASP's sizes differed by over a quarter at 3 of 36 sites of Pd and 12 of 55 of Pt.", "At Pd1, Pd2 and Pd3, a coarser mesh of k-points may change the gradient by up to a quarter, or by 0.04 × 10²¹ V/m² where it is small.", "Where the asymmetry is near 1, Vzz's sign and axis say little.", "The remaining notes are on the crystal's structure and ground state.", "The crystal lies 17 meV per atom above another structure of this formula, one built by analogy with a form of Mg₃Pd₅, in space group Pbam."]}, "run_times": {"this_property": ["Our DFT code, r²SCAN single point with electric field gradients, 2 runs (8 atoms): 25 s (1,600 k-points) and 47 s (3,380 k-points) on 16 vCPUs (Intel Xeon)."]}}